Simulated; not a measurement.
{"property": "core-level binding energies and their shifts (XPS)", "surface": "bare RuAl(110)", "species": "RuO4 (ruthenium tetroxide), after a reaction on the surface. It is split into O2Ru (bonded to the surface's Al and Ru) and 2 × O (bonded to the surface's Al and Ru). Within the adsorbate 2 Ru–O bonds opened.", "structure_from": "r²SCAN+rVV10 in our DFT code relaxed it, after a search with a learned potential. That search was for the whole adsorbate and met this product on the way, so other products may lie lower, and the barrier to it wasn't calculated. In that functional it lies at -6.95 eV from the clean slab and the free adsorbate.", "series": ["Core levels of the products of the adsorption of compounds of Ru on bare RuAl(110), changing the ligands", "Core levels of the products of the adsorption of RuO4 on bare silicides and aluminides, changing the compound"], "slab": "The slab was cut from the bulk crystal, with 4 atomic layers. The lowest 2 are held at the bulk's places. Here its cell has 33 Ru, 32 Al and 4 O in all, on 1.00 nm², which makes 1.00 of the added species per nm².", "definition": "A binding energy is the energy that takes one electron out of that atom's core shell, with the other electrons relaxed and the nuclei held, as in the main line of an X-ray photoelectron spectrum (XPS). It counts from the Fermi level. For a shift from a gas, the clean face's work function is added. A shift is this line less the other, so that a positive one is a higher binding energy. Its initial-state part is the change in the depth of the shell's Kohn–Sham level without a hole, and its final-state part is the rest, which is negative where the hole is better screened. Satellites, multiplets and vibrations are left out.", "method": "Plane-wave PAW DFT in VASP 6.6.1, in r²SCAN, RPBE and PBEsol, all on that one structure, with a cutoff of 450 eV, real-space projectors, Gaussian smearing of 0.15 eV, a Γ-centred 3×3 mesh, and the Coulomb kernel cut off across the vacuum. The PAW files are Ru, Al_GW and O. Each energy is the difference of two self-consistent total energies, with and without the hole (ΔSCF). The hole is spherical and has no spin, and the rest of the core is frozen. The runs have no spin. The electron goes to the Fermi level. Our own classical correction, for a charge and its mirror image with the calculated dipole, takes out the repulsion of the hole's periodic images. Charges are Bader's, from critic2, and count the hole's own. They're only a rough guide to a shift, since a hole makes its atom's basin swell, and the border between two atoms of one element moves easily. So a species' gain of Bader electrons overstates what the hole draws from the slab, most of all where its atom is bonded to the surface. A bond here is a distance within about 0.4 Å of the sum of two covalent radii.", "scale": "The calculation gives only differences, so each functional is made to match one measured line of each element, which no shift depends on: Ru 3d5/2 at 280 eV from the Fermi level in ruthenium (as given by the X-Ray Data Booklet); O 1s at 539.9 eV in H2O gas (as given by Ozaki et al., 2016); Al 2p3/2 at 72.7 eV from the Fermi level in aluminium (as given by Preobrajenski et al., 2021).", "known_errors": "Our lab check was on faces of metals, clean and with atoms or small molecules. r²SCAN missed 19 measured shifts of the substrate's own top atoms by 0.07 eV on average, or 20% of their mean size (RPBE by 0.06 eV and PBEsol by 0.06 eV), and by 0.1 at most, and had the right sign in 15 of the 15 of 0.2 eV or more. It missed 34 binding energies by 0.20 eV on average, or 0.05% (RPBE by 0.26 eV and PBEsol by 0.27 eV), and by 0.7 at most. In a change of those from one species or surface to another it missed by 0.29 eV, or 23% of the changes' mean size. That met our own marks. It had no case like this one, with such a species on this sort of substrate, so these values' errors may be larger. A transition metal's own line in a compound is less sure: r²SCAN missed 6 measured shifts of Ti, Cr, Fe and Co between gases by 0.45 eV on average, or 18% (HSE06 by 0.30 eV). The scale of Ru and Al is set in a metallic crystal, and carries over to other materials less well. On such scales r²SCAN's binding energies of gases were off from measurements by -0.1 to +0.1 eV for Sn, -1.2 to -0.3 eV for Ti, -1.1 to -0.3 eV for Cr, +0.3 to +0.4 eV for Fe and +0.2 to +0.9 eV for Co (at most 0.3%), and no other element was tested. A distance between such a line and another element's has that error too, and shifts between like compounds should be surer. On the molecules by which we chose the PAW files, r²SCAN's shifts differed on average from those of all-electron PySCF, whose whole core relaxes, by 0.34 eV for Ru (5%; 3 molecules; 0.07 eV in the final-state part alone), 0.03 eV for O (2%; 8 molecules; 0.05 eV in the final-state part alone) and 0.15 eV for Al (6%; 6 molecules; 0.09 eV in the final-state part alone). In tests on Al, Cu or Ru, a line moved by 0.02 eV on average and 0.07 at most with the holes twice as far apart, at the same coverage (6 holes, in PBEsol); by 0.01 eV on average and 0.02 at most with a finer k-mesh (6 holes, in PBEsol); by 0.04 eV on average and 0.14 at most with a cutoff of 600 eV and exact projectors (6 holes, in r²SCAN). At the top of a tall species the holes' distance moved one by 0.11 eV. No thicker slab of a metal was tested. No shift of a surface species from a free molecule was checked against measurements, and such a one also has the error of the face's vacuum level. The lines are for this coverage, and include the field of the species in the other cells. In three PBEsol tests outside metals, a quarter of the coverage moved a line by 0.14 to 0.37 eV, or 14 to 27% of the species' change to the vacuum level. A line also depends on its structure: bonds 0.02 Å shorter moved one molecule's Hf 4f by 0.22 eV.", "not_calculated": "The lines of 1 further sort of atom in or beside the species.", "substrate": {"about": "Its own lines are of a hole in a supercell of 128 atoms of the bulk crystal, at the slab's calculated lattice. The scales' crystals have lattices of their own, so even a pure metal's line can differ a little from the one that sets its scale.", "binding_energy_eV": {"Ru 3d5/2": {"r²SCAN": 278.67, "RPBE": 278.71, "PBEsol": 278.68}, "Al 2p3/2": {"r²SCAN": 71.62, "RPBE": 71.71, "PBEsol": 71.67}}, "clean_face's_work_function_eV": {"r²SCAN": 4.75, "RPBE": 4.58, "PBEsol": 4.8}, "work_function_with_the_species_in_r²SCAN_eV": 5.53}, "lines": [{"line": "Ru 3d5/2", "atom": "Ru1", "which_is": "Ru in O3Ru, bonded to 3 O, and to 2 Ru of the surface", "atoms_like_it_with_itself": 1, "bond_lengths_ang": {"O": [1.67, 1.95, 2.28], "surface Ru": [2.41, 2.57]}, "height_over_the_clean_face's_outermost_heavy_atom_ang": 2.0, "binding_energy_eV": {"r²SCAN": 280.94, "RPBE": 280.8, "PBEsol": 280.77}, "shifts": [{"from": "the substrate's own line", "eV": {"r²SCAN": 2.28, "RPBE": 2.09, "PBEsol": 2.09}, "initial-state_part_in_r²SCAN_eV": 2.34, "final-state_part_in_r²SCAN_eV": -0.06}, {"from": "free RuO4's Ru bonded to 4 O", "eV": {"r²SCAN": -9.96, "RPBE": -9.5, "PBEsol": -9.27}, "initial-state_part_in_r²SCAN_eV": -5.72, "final-state_part_in_r²SCAN_eV": -4.24}], "in_r²SCAN": {"bader_charge_without_and_with_the_hole_e": [0.96, 0.62], "species'_gain_of_bader_electrons_with_the_hole": 1.15, "correction_for_the_hole's_images_already_included_eV": 0.0}}, {"line": "O 1s", "atom": "O2", "which_is": "O, bonded to Al and 2 Ru of the surface", "atoms_like_it_with_itself": 1, "bond_lengths_ang": {"surface Al": [1.78], "surface Ru": [2.0, 2.02]}, "height_over_the_clean_face's_outermost_heavy_atom_ang": 1.1, "binding_energy_eV": {"r²SCAN": 529.81, "RPBE": 529.9, "PBEsol": 530.11}, "shifts": [{"from": "free RuO4's O bonded to Ru", "eV": {"r²SCAN": -4.76, "RPBE": -4.68, "PBEsol": -4.51}, "initial-state_part_in_r²SCAN_eV": -1.85, "final-state_part_in_r²SCAN_eV": -2.91}], "in_r²SCAN": {"bader_charge_without_and_with_the_hole_e": [-1.16, -0.8], "species'_gain_of_bader_electrons_with_the_hole": 0.65, "correction_for_the_hole's_images_already_included_eV": 0.0}}, {"line": "O 1s", "atom": "O3", "which_is": "O in O3Ru, bonded to Ru, and to 2 Al and Ru of the surface", "atoms_like_it_with_itself": 1, "bond_lengths_ang": {"Ru": [2.28], "surface Al": [1.85, 1.86], "surface Ru": [2.27]}, "height_over_the_clean_face's_outermost_heavy_atom_ang": 1.2, "binding_energy_eV": {"r²SCAN": 529.89, "RPBE": 529.93, "PBEsol": 530.15}, "shifts": [{"from": "free RuO4's O bonded to Ru", "eV": {"r²SCAN": -4.69, "RPBE": -4.64, "PBEsol": -4.47}, "initial-state_part_in_r²SCAN_eV": -1.92, "final-state_part_in_r²SCAN_eV": -2.77}], "in_r²SCAN": {"bader_charge_without_and_with_the_hole_e": [-1.4, -0.93], "species'_gain_of_bader_electrons_with_the_hole": 0.63, "correction_for_the_hole's_images_already_included_eV": 0.0}}, {"line": "O 1s", "atom": "O4", "which_is": "O in O3Ru, bonded to Ru, and to Al and Ru of the surface", "atoms_like_it_with_itself": 1, "bond_lengths_ang": {"Ru": [1.95], "surface Al": [1.83], "surface Ru": [2.09]}, "height_over_the_clean_face's_outermost_heavy_atom_ang": 1.5, "binding_energy_eV": {"r²SCAN": 529.94, "RPBE": 530.04, "PBEsol": 530.25}, "shifts": [{"from": "free RuO4's O bonded to Ru", "eV": {"r²SCAN": -4.63, "RPBE": -4.54, "PBEsol": -4.37}, "initial-state_part_in_r²SCAN_eV": -1.74, "final-state_part_in_r²SCAN_eV": -2.89}], "in_r²SCAN": {"bader_charge_without_and_with_the_hole_e": [-1.18, -0.8], "species'_gain_of_bader_electrons_with_the_hole": 0.69, "correction_for_the_hole's_images_already_included_eV": 0.0}}, {"line": "O 1s", "atom": "O5", "which_is": "O in O3Ru, bonded to Ru", "atoms_like_it_with_itself": 1, "bond_lengths_ang": {"Ru": [1.67]}, "height_over_the_clean_face's_outermost_heavy_atom_ang": 3.5, "binding_energy_eV": {"r²SCAN": 529.2, "RPBE": 529.32, "PBEsol": 529.47}, "shifts": [{"from": "free RuO4's O bonded to Ru", "eV": {"r²SCAN": -5.37, "RPBE": -5.26, "PBEsol": -5.15}, "initial-state_part_in_r²SCAN_eV": -1.8, "final-state_part_in_r²SCAN_eV": -3.57}], "in_r²SCAN": {"bader_charge_without_and_with_the_hole_e": [-0.6, -0.5], "species'_gain_of_bader_electrons_with_the_hole": 1.0, "correction_for_the_hole's_images_already_included_eV": -0.01}}, {"line": "Ru 3d5/2", "atom": "Ru6", "which_is": "surface Ru bonded to 6 Al and 4 Ru, and to O and Ru of the species", "atoms_like_it_with_itself": 2, "bond_lengths_ang": {"Al": [2.45, 2.56, 2.56, 2.58, 2.64, 2.72], "Ru": [2.88, 2.89, 2.94, 3.04], "species O": [2.27], "species Ru": [2.41]}, "height_over_the_clean_face's_outermost_heavy_atom_ang": -0.1, "binding_energy_eV": {"r²SCAN": 279.0, "RPBE": 279.03, "PBEsol": 279.01}, "shifts": [{"from": "the substrate's own line", "eV": {"r²SCAN": 0.33, "RPBE": 0.32, "PBEsol": 0.33}, "initial-state_part_in_r²SCAN_eV": 0.37, "final-state_part_in_r²SCAN_eV": -0.04}], "in_r²SCAN": {"bader_charge_without_and_with_the_hole_e": [-1.37, -1.35], "range_of_the_like_atoms'_initial-state_shifts_from_this_one_eV": [0.0, 0.18], "correction_for_the_hole's_images_already_included_eV": 0.0}}, {"line": "Al 2p3/2", "atom": "Al7", "which_is": "surface Al bonded to 6 Ru and 2 Al, and to O of the species", "atoms_like_it_with_itself": 2, "bond_lengths_ang": {"Ru": [2.45, 2.5, 2.55, 2.56, 2.72, 2.8], "Al": [2.91, 2.93], "species O": [1.78]}, "height_over_the_clean_face's_outermost_heavy_atom_ang": 0.0, "binding_energy_eV": {"r²SCAN": 71.98, "RPBE": 72.06, "PBEsol": 72.03}, "shifts": [{"from": "the substrate's own line", "eV": {"r²SCAN": 0.37, "RPBE": 0.35, "PBEsol": 0.36}, "initial-state_part_in_r²SCAN_eV": 0.32, "final-state_part_in_r²SCAN_eV": 0.05}], "in_r²SCAN": {"bader_charge_without_and_with_the_hole_e": [2.08, 1.02], "range_of_the_like_atoms'_initial-state_shifts_from_this_one_eV": [0.0, 0.25], "correction_for_the_hole's_images_already_included_eV": 0.0}}, {"line": "Ru 3d5/2", "atom": "Ru8", "which_is": "surface Ru bonded to 6 Al and 4 Ru, and to O of the species", "atoms_like_it_with_itself": 2, "bond_lengths_ang": {"Al": [2.53, 2.57, 2.57, 2.59, 2.64, 2.8], "Ru": [2.91, 2.96, 3.0, 3.03], "species O": [2.02]}, "height_over_the_clean_face's_outermost_heavy_atom_ang": 0.0, "binding_energy_eV": {"r²SCAN": 279.0, "RPBE": 279.0, "PBEsol": 278.98}, "shifts": [{"from": "the substrate's own line", "eV": {"r²SCAN": 0.33, "RPBE": 0.29, "PBEsol": 0.3}, "initial-state_part_in_r²SCAN_eV": 0.45, "final-state_part_in_r²SCAN_eV": -0.12}], "in_r²SCAN": {"bader_charge_without_and_with_the_hole_e": [-1.27, -1.2], "range_of_the_like_atoms'_initial-state_shifts_from_this_one_eV": [0.0, 0.09], "correction_for_the_hole's_images_already_included_eV": 0.0}}, {"line": "Al 2p3/2", "atom": "Al9", "which_is": "surface Al bonded to 6 Ru and Al, and to O of the species", "atoms_like_it_with_itself": 1, "bond_lengths_ang": {"Ru": [2.5, 2.56, 2.58, 2.6, 2.65, 2.74], "Al": [2.99], "species O": [1.86]}, "height_over_the_clean_face's_outermost_heavy_atom_ang": 0.2, "binding_energy_eV": {"r²SCAN": 72.11, "RPBE": 72.18, "PBEsol": 72.15}, "shifts": [{"from": "the substrate's own line", "eV": {"r²SCAN": 0.5, "RPBE": 0.47, "PBEsol": 0.48}, "initial-state_part_in_r²SCAN_eV": 0.56, "final-state_part_in_r²SCAN_eV": -0.06}], "in_r²SCAN": {"bader_charge_without_and_with_the_hole_e": [1.89, 0.87], "correction_for_the_hole's_images_already_included_eV": 0.0}}], "agreement_of_the_functionals": {"shifts_whose_sign_they_agree_on": 10, "shifts_whose_sign_they_disagree_on": 0, "their_mean_span": "0.19 eV, or 6% of the shifts' mean size"}, "clean_face's_top_atoms'_binding_energies_in_r²SCAN_eV": ["Ru bonded to 6 Al and 4 Ru, 0.0 Å deep: 278.53", "Al bonded to 6 Ru and 4 Al, 0.0 Å deep: 71.71", "Al bonded to 8 Ru and 6 Al, 2.1 Å deep: 71.68", "Ru bonded to 8 Al and 6 Ru, 2.1 Å deep: 278.81"], "structure": {"about": "In Å, with z along the outward normal. The atoms with lines are numbered, and the rest of the species and the slab's nearest atoms follow.", "cell_ang": [[11.907, 0.0, 0.0], [-5.954, 8.42, 0.0], [0.0, 0.0, 20.0]], "atoms": ["Ru1 0.00 0.00 0.00", "O2 -2.78 3.45 -0.86", "O3 -1.16 -1.80 -0.77", "O4 1.08 1.55 -0.50", "O5 -0.17 -0.56 1.56", "Ru6 -1.32 0.09 -2.02", "Al7 -2.81 2.03 -1.94", "Ru8 -1.33 4.40 -1.90", "Al9 -2.70 -2.05 -1.79", "Al 0.20 2.34 -1.88", "Al 0.29 -2.00 -1.91", "Ru -4.24 4.34 -1.91", "Ru 1.72 0.14 -1.90", "Ru -4.29 -3.96 -2.02", "Ru -4.26 0.00 -1.98", "Al 0.11 6.48 -1.92", "Ru -1.29 2.20 -3.98", "Ru -4.26 2.23 -4.04", "Al 0.23 0.11 -4.05", "Al -2.78 6.52 -2.02", "Al -2.82 0.10 -4.12", "Al -2.76 4.32 -4.06", "Ru -1.19 -4.16 -1.99", "Al 0.17 4.32 -4.07", "Ru -1.28 -1.99 -4.02", "Al -2.76 -6.10 -1.97", "Ru -4.26 -2.01 -4.04", "Al -5.74 2.14 -1.98", "Ru -1.28 6.43 -4.06", "Al -2.75 -4.11 -4.06"]}, "run_times": ["the ground state of a slab in VASP, in PBEsol and then RPBE and then r²SCAN (69 atoms): 809 s on 16 vCPUs (Intel Xeon).", "a core hole of a slab in VASP, in PBEsol and then RPBE and then r²SCAN, 9 runs (69 atoms): 746 to 1,279 s each on 16 vCPUs (AMD EPYC, Intel Xeon)."]}